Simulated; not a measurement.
{"formula": "Pd3CdH", "space_group": "Pm-3m", "property": "plasma frequency and Fermi velocity", "method": {"name": "r²SCAN", "program": "The DFT code and BoltzTraP2 26.3.1", "known_error": "In our tests on 28 metals, its plasma frequencies missed the measured ones by 13% in the median and were mostly too high, most of all in the magnets Fe and FeSn, at 1.7 and 2.6 times the measured."}, "notes": ["BoltzTraP2 interpolated the bands from 728 irreducible k-points. The sums over the Fermi surface are at 300 K, without spin–orbit coupling. The plasma frequency is Drude's, unscreened. All electrons are taken to have one mean free path λ, which isn't calculated. Correlations that make electrons heavier are left out."], "values": {"plasma_frequency_eV": 5.34, "rms_fermi_velocity_1e5_m_per_s": 5.07, "resistivity_times_mean_free_path_1e-16_ohm_m2": 10.7}, "structure": {"cell": {"a": 4.037}, "sites": [["Pd", "3c", 0, 0.5, 0.5], ["Cd", "1a", 0, 0, 0], ["H", "1b", 0.5, 0.5, 0.5]], "relaxed_in": "r²SCAN", "starting_structure": "a calculated one, made by putting other elements into a structure from the Materials Project or the Crystallography Open Database and relaxing it with the learned potential PET-OMat"}, "ground_state": {"method": "r²SCAN", "program": "dft", "energy_above_hull_meV_per_atom": 0, "magnetic_order": "none"}, "notes_on_the_results": {"notes": ["On their own k-mesh, these sums have 0.56 states per eV and atom at the Fermi level."]}, "run_times": {"this_property": ["r²SCAN single point with band energies, 6 runs (5 atoms, 686 k-points): from 3 s (bands at 55 k-points) to 6 s (bands at 320 k-points) on 4 vCPUs (AMD EPYC), summing to 32 s.", "r²SCAN single point with band energies (5 atoms, 686 k-points, bands at 728 k-points): 8 s on 16 vCPUs (Intel Xeon).", "BoltzTraP2, band interpolation and Boltzmann transport, 4 runs (5 atoms, 7 bands): from 12 s (140 irreducible k-points) to 26 s (728 irreducible k-points) on 4 vCPUs (AMD EPYC), summing to 68 s.", "Together these used 8.8 vCPU-minutes."]}}